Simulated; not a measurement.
{"material": "amorphous Si₆₀Mg₄₀ oxynitride with 51% N", "family": "silicate glasses and oxynitrides", "design": {"base": "Si", "second": "Mg", "second_percent": 40, "third": null, "third_percent": 0, "fourth": null, "fourth_percent": 0, "nitrogen": 51}, "nominal_atomic_percent": {"Mg": 17.58, "N": 28.58, "O": 27.46, "Si": 26.37}, "method": "One cell of this glass, which learned potentials quenched from the melt and DFT then relaxed. One cell's values scatter about the glass's. Springs kept the hot anions from pairing. So fast a quench leaves more disorder than a real glass has, and the composition may really crystallise or unmix. VASP then calculated the cells in r²SCAN+rVV10 at one k-point, without spin. A cell counts as relaxed if no force is over 0.15 eV/Å. A learned potential proposes how the ions follow a strain or a field, and directions in which it slides are pinned. That can leave one cell's modulus a fifth too high. The moduli are Voigt's averages, an upper bound. Neighbours are counted within 1.32 times the cation's usual distance to its three nearest anions, and their means are over the cations. The mean bond length averages each kind of bond's median. The formation energy is from the elements' crystals and molecules, whose runs had their own cutoff and k-meshes, with no correction. The electrons' responses are plain r²SCAN's. The spectrum is of independent electrons on a finer mesh, with the empty bands raised by HSE06's shift. Tauc's line is fitted where α is 30,000 to 200,000 per cm, and no gap is given where it ends well below the cells' lowest transitions. The index is at 633 nm, from ε∞ in a finite field, with that spectrum's dispersion.", "check_against_measurements": {"summary": "Against measurements on dense films and bulk glasses of oxides and oxynitrides, this method's mean error, and its root-mean-square error in a change, were: density 1% low and 5% (45 cases); Young's modulus 18% low and 21% (29 cases); index 1% high and 3% (34 cases); dielectric constant κ 3% low and 37% (76 cases); Tauc gap 13% low and 23% (31 cases, and 1 with no value). Over amorphous materials of all sorts, they were 1% high and 2% for 50 bond lengths, and 1% high and 13% for 53 coordination numbers. No formation energy or thermal conductivity was compared.", "properties": {"density": {"bar": "met", "least_change_taken_as_resolved": "12%"}, "Young's modulus": {"bar": "missed, with an error in a change of 21% (23% among films), against a bar of 11% and 64% for predicting no change", "least_change_taken_as_resolved": "26%"}, "refractive index": {"bar": "missed, with an error in a change of 4.1% among films, against a bar of 3.5% and 19% for predicting no change", "least_change_taken_as_resolved": "7%"}, "dielectric constant κ": {"bar": "missed, with an error in a change of 37% (45% among films), against a bar of 15% and 90% for predicting no change", "least_change_taken_as_resolved": "45%"}, "Tauc gap": {"bar": "missed, with an error in a change of 23%, against a bar of 9% and 39% for predicting no change", "least_change_taken_as_resolved": "26%"}, "mean bond length": {"bar": "missed, with an error in a change of 2.7% among films, against a bar of 2% and 22% for predicting no change", "least_change_taken_as_resolved": "4%"}, "mean coordination number": {"bar": "missed, with an error in a change of 13% (15% among films), against a bar of 10% and 69% for predicting no change", "least_change_taken_as_resolved": "17%"}}}, "atoms_in_the_cell": {"Mg": 17, "N": 28, "O": 27, "Si": 26}, "density_g_per_cm3": 2.999, "youngs_modulus_gpa": 171.138, "mean_coordination": 4.302, "mean_bond_length_angstrom": 1.877, "formation_energy_ev_per_atom": -2.006, "bulk_modulus_gpa": 115.093, "shear_modulus_gpa": 68.336, "failures": [], "structure_from_the_learned_potential": {"cubic_cell_side_angstrom": 10.295, "positions_angstrom": {"Mg": [[1.505, 7.499, 3.176], [3.061, 2.068, 8.148], [4.385, 4.692, 3.515], [4.567, 9.738, 6.216], [3.491, 9.555, 1.92], [7.976, 3.593, 9.681], [1.261, 9.885, 7.611], [4.813, 4.607, 9.846], [5.276, 1.602, 0.274], [2.783, 6.863, 9.544], [5.979, 8.014, 3.959], [7.253, 5.524, 5.987], [9.024, 2.892, 3.959], [3.288, 2.752, 1.419], [7.534, 8.533, 7.488], [0.927, 4.502, 9.498], [2.181, 2.481, 4.849]], "N": [[8.363, 1.216, 4.963], [0.068, 8.37, 1.459], [2.361, 5.924, 5.636], [2.711, 8.897, 0.095], [6.526, 6.656, 7.56], [3.559, 3.232, 6.346], [3.364, 0.687, 4.79], [8.956, 1.15, 7.588], [7.713, 9.696, 0.772], [0.941, 7.714, 7.52], [6.948, 1.749, 9.363], [0.331, 2.785, 2.729], [2.318, 8.36, 5.24], [3.858, 5.575, 8.021], [4.813, 7.583, 5.82], [5.436, 2.489, 4.116], [5.234, 8.445, 1.948], [6.515, 0.012, 6.959], [9.355, 1.793, 0.192], [9.633, 3.593, 8.569], [8.615, 7.397, 8.822], [5.888, 10.041, 4.317], [0.797, 0.295, 5.661], [7.652, 3.985, 2.966], [0.648, 6.443, 9.973], [3.668, 6.731, 3.305], [0.753, 5.756, 2.422], [7.643, 6.517, 4.251]], "O": [[1.416, 4.412, 7.504], [5.977, 5.941, 2.358], [10.278, 7.398, 4.827], [5.525, 4.756, 5.31], [8.565, 6.257, 1.546], [8.381, 8.646, 3.209], [3.382, 0.061, 7.983], [6.366, 2.709, 6.879], [3.992, 6.117, 0.624], [4.259, 1.026, 2.185], [0.25, 9.252, 9.328], [1.748, 3.789, 0.776], [8.097, 8.81, 5.623], [2.662, 3.739, 3.216], [5.127, 3.581, 1.717], [9.476, 0.47, 2.395], [1.168, 1.511, 8.49], [3.951, 2.722, 9.765], [6.347, 7.537, 10.081], [0.069, 2.832, 5.846], [9.158, 5.095, 6.296], [5.19, 9.929, 10.024], [6.904, 1.741, 1.67], [1.902, 9.49, 3.063], [6.834, 5.059, 9.714], [1.299, 0.653, 0.939], [4.259, 8.027, 8.436]], "Si": [[2.92, 4.796, 6.833], [7.222, 0.033, 5.318], [7.151, 1.408, 7.682], [8.985, 9.308, 1.906], [4.877, 6.851, 7.38], [7.567, 5.656, 2.767], [1.227, 7.255, 5.983], [9.935, 1.921, 8.804], [7.799, 1.088, 0.401], [4.747, 0.918, 3.813], [9.707, 1.201, 5.981], [6.347, 2.996, 2.651], [10.111, 4.063, 6.996], [7.209, 6.537, 9.109], [1.119, 9.375, 0.419], [2.009, 9.94, 4.639], [6.198, 8.871, 0.636], [10.188, 6.585, 1.236], [4.66, 6.841, 1.906], [8.718, 7.746, 4.523], [5.241, 3.222, 5.747], [10.238, 7.563, 8.854], [0.088, 1.568, 1.612], [3.471, 7.111, 4.942], [3.839, 9.378, 9.209], [1.286, 4.168, 2.324]]}}, "structure_relaxed_by_dft": {"cubic_cell_side_angstrom": 10.29, "positions_angstrom": {"Mg": [[1.493, 7.509, 3.174], [3.054, 2.064, 8.145], [4.395, 4.69, 3.508], [4.574, 9.743, 6.206], [3.501, 9.56, 1.906], [7.99, 3.594, 9.721], [1.264, 9.883, 7.611], [4.814, 4.6, 9.846], [5.282, 1.627, 0.288], [2.787, 6.854, 9.519], [5.969, 8.005, 3.972], [7.234, 5.514, 5.986], [9.02, 2.912, 3.988], [3.28, 2.752, 1.413], [7.525, 8.533, 7.485], [0.935, 4.499, 9.493], [2.171, 2.475, 4.836]], "N": [[8.359, 1.219, 4.963], [0.081, 8.362, 1.464], [2.36, 5.924, 5.64], [2.711, 8.895, 0.088], [6.52, 6.656, 7.553], [3.548, 3.224, 6.337], [3.362, 0.685, 4.783], [8.951, 1.154, 7.587], [7.719, 9.684, 0.768], [0.936, 7.728, 7.515], [6.953, 1.75, 9.367], [0.336, 2.78, 2.76], [2.297, 8.347, 5.219], [3.854, 5.569, 8.014], [4.802, 7.591, 5.817], [5.425, 2.497, 4.111], [5.241, 8.442, 1.952], [6.51, 0.015, 6.958], [9.36, 1.808, 0.201], [9.625, 3.594, 8.565], [8.612, 7.392, 8.816], [5.882, 10.04, 4.313], [0.796, 0.291, 5.657], [7.655, 3.978, 2.956], [0.654, 6.441, 9.967], [3.667, 6.728, 3.297], [0.753, 5.754, 2.433], [7.618, 6.511, 4.246]], "O": [[1.411, 4.417, 7.498], [5.968, 5.921, 2.347], [10.26, 7.385, 4.828], [5.503, 4.761, 5.312], [8.561, 6.254, 1.546], [8.378, 8.63, 3.201], [3.385, 0.059, 7.974], [6.364, 2.712, 6.872], [3.984, 6.114, 0.619], [4.259, 1.033, 2.176], [0.251, 9.254, 9.33], [1.72, 3.768, 0.782], [8.084, 8.802, 5.618], [2.672, 3.738, 3.21], [5.135, 3.562, 1.693], [9.483, 0.466, 2.394], [1.168, 1.506, 8.479], [3.942, 2.72, 9.754], [6.342, 7.527, 10.077], [0.073, 2.827, 5.849], [9.142, 5.08, 6.274], [5.19, 9.931, 10.021], [6.909, 1.729, 1.675], [1.922, 9.486, 3.05], [6.83, 5.049, 9.7], [1.308, 0.665, 0.941], [4.259, 8.017, 8.441]], "Si": [[2.918, 4.789, 6.826], [7.214, 0.038, 5.315], [7.148, 1.411, 7.687], [8.988, 9.301, 1.905], [4.871, 6.847, 7.373], [7.557, 5.649, 2.764], [1.219, 7.25, 5.98], [9.931, 1.923, 8.802], [7.808, 1.084, 0.406], [4.745, 0.926, 3.807], [9.701, 1.195, 5.98], [6.35, 2.988, 2.648], [10.103, 4.06, 6.994], [7.207, 6.53, 9.099], [1.123, 9.379, 0.425], [2.007, 9.934, 4.632], [6.202, 8.864, 0.634], [10.188, 6.577, 1.237], [4.66, 6.838, 1.9], [8.701, 7.733, 4.519], [5.227, 3.22, 5.744], [10.232, 7.565, 8.852], [0.095, 1.579, 1.622], [3.464, 7.106, 4.933], [3.842, 9.373, 9.201], [1.282, 4.164, 2.337]]}}, "run_times": ["melt and quench on the learned potential PET-MAD-S 1.6 (with VASP's single points, to correct its pressure), 6 runs (98 to 104 atoms): 3,058 to 5,077 s each on 4 vCPUs (AMD EPYC, Intel Xeon).", "r²SCAN+rVV10 relaxation in VASP, 6 runs (98 to 104 atoms): 166 to 417 s each on 16 vCPUs (AMD EPYC, Intel Xeon).", "r²SCAN response to a field in VASP, 4 runs (98 to 104 atoms): 416 to 719 s each on 16 vCPUs (AMD EPYC, Intel Xeon).", "r²SCAN+rVV10 force constants in VASP, 4 runs (98 to 104 atoms): 332 to 671 s each on 16 vCPUs (AMD EPYC, Intel Xeon).", "r²SCAN+rVV10 elastic constants in VASP, 6 runs (98 to 104 atoms): 527 to 934 s each on 16 vCPUs (AMD EPYC, Intel Xeon).", "HSE06 levels in VASP, 4 runs (98 to 104 atoms): 94 to 136 s each on 16 vCPUs (AMD EPYC, Intel Xeon).", "r²SCAN optical spectrum in VASP, 4 runs (98 to 104 atoms): 289 to 702 s each on 16 vCPUs (AMD EPYC, Intel Xeon)."]}